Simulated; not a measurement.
{"formula": "HfV2", "space_group": "Fd-3m", "property": "sound speeds, the Debye temperature, and rough estimates of the thermal conductivity", "method": {"name": "Christoffel's equation for sound, starting from the crystal as relaxed in RPBE", "program": "dft", "in_general": "The elastic constants, from strained cells in the ground state's own method, give the speeds and the Debye temperature. Cahill's model gives the conductivity of a glass, and Slack's formula a rough one for the crystal, with no scattering calculated and the anharmonicity guessed from Poisson's ratio. In our test on 51 measured crystals, with r²SCAN's elastic constants, Slack's was typically off by a factor of 2.6, either way. The ground state's own program gives the stresses. Our own scripts fit the elastic constants to them, and apply the published formulas."}, "values": {"longitudinal_sound_speed_of_a_polycrystal_in_km/s": null, "shear_sound_speed_of_a_polycrystal_in_km/s": null, "Debye_mean_of_the_sound_speeds_in_km/s": null, "highest_sound_speed_in_any_direction_in_km/s": null, "lowest_sound_speed_in_any_direction_in_km/s": null, "acoustic_impedance_of_a_polycrystal_in_MRayl": null, "Debye_temperature_from_the_elastic_constants_in_K": null, "least_lattice_thermal_conductivity_at_300_K_by_Cahill's_model_in_W/(m_K)": null, "lattice_thermal_conductivity_at_300_K_by_Slack's_formula_in_W/(m_K)": null}, "structure": {"origin_choice": 2, "cell": {"a": 7.383}, "sites": [["Hf", "8a", 0.125, 0.125, 0.125], ["V", "16d", 0.5, 0.5, 0.5]], "relaxed_in": "RPBE", "starting_structure": "a measured one from the Crystallography Open Database"}, "notes_on_the_results": {"notes": ["Sound, from the elastic constants by the DFT code's RPBE: not settled. A strained cell lies 0.8 meV per atom higher than it would if its stress were linear in the strain, so the stresses give no reliable elastic constants. That can happen where a strain lets an open shell's orbitals or spins settle into another state, or where the crystal is near an instability."]}, "run_times": {"this_calculation": ["RPBE relaxation in a fixed cell for the elastic constants, 4 runs (6 atoms, 13×13×13 k-mesh, spin-polarised): from 9 s (1 step) to 5.2 min (3 steps) on 16 vCPUs, summing to 11 min.", "RPBE relaxation in a fixed cell for the elastic constants, with its SCF unconverged, 4 runs (6 atoms, 13×13×13 k-mesh, spin-polarised): 3.0 to 4.5 min each on 16 vCPUs (Intel Xeon), summing to 14 min.", "Together these used 6.6 vCPU-hours."]}}